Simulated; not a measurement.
{"formula": "Mg4CdSe5", "space_group": "P3m1", "property": "point defect", "of": {"defect": "Se vacancy", "site": ["Se", "1a", 0, 0, 0.7212]}, "method": {"name": "r²SCAN+rVV10 supercell at one k-point, searched from several starting structures in PBEsol, corrected for its size, and set against HSE06's band edges", "program": "VASP 6.6.1, with our DFT code for the band edges and the permittivity, and pydefect 0.10.1 for the correction", "known_error": "Seven anion vacancies' levels were 0.6 eV from measured ones on average; formation energies were 0.5 eV off for Schottky and Frenkel pairs, nearly all in halides, and a like calculation of neutral oxygen vacancies was 0.8 eV off."}, "notes": ["The remaining notes are on the crystal's structure and ground state.", "The gap in r²SCAN+rVV10 is typically 20 to 30% too narrow, by our tests."], "caution": "Some of these results are doubtful; see the notes after them.", "values": {"host_band_gap_eV": 2.62, "stable_charges": [2, 0, -1, -2], "transition_levels": [{"charges": "+2/0", "above_valence_band_eV": 1.11, "below_conduction_band_eV": 1.51}, {"charges": "0/-1", "above_valence_band_eV": 2.41, "below_conduction_band_eV": 0.2}, {"charges": "-1/-2", "above_valence_band_eV": 2.61, "below_conduction_band_eV": 0.01}], "formation_energy_with_fermi_level_at_valence_band_top_eV": {"+2": -0.7, "+1": 0.65, "0": 1.51, "-1": 3.93, "-2": 6.54}, "formation_energy_with_fermi_level_in_mid_gap_eV": 1.51, "growth_for_these_energies": {"favours_the_defect": "most", "chemical_potentials_from_elements_at_0_K_eV": {"Se": -1.45}, "in_equilibrium_with": ["the phases into which the crystal would decompose, in its place", "elemental Cd", "solid CdSe from the Materials Project"]}, "opposite_growth": {"chemical_potentials_from_elements_at_0_K_eV": {"Se": -0.07}, "in_equilibrium_with": ["the phases into which the crystal would decompose, in its place", "solid MgSe from the Materials Project", "solid MgSe₂ from the Materials Project"], "adds_to_formation_energy_eV": 1.39}, "unpaired_electrons": {"+2": 0, "0": 0, "-1": 1, "-2": 0}, "capture_of_a_carrier": {"charge_before": 1, "captures": "hole", "zero_phonon_line_eV": 1.35, "relaxation_energy_eV": 0.51, "mean_phonon_energy_meV": 11, "huang_rhys_factor": 46.6, "classical_barrier_to_nonradiative_capture_eV": 0.34, "emission_peak_if_radiative_eV": 0.84, "emission_width_at_300_K_eV": 0.39}}, "structure": {"cell": {"a": 4.232, "c": 34.205}, "sites": [["Mg", "1a", 0, 0, 0], ["Mg", "1a", 0, 0, 0.1974], ["Mg", "1a", 0, 0, 0.395], ["Mg", "1a", 0, 0, 0.5926], ["Mg", "1a", 0, 0, 0.7964], ["Mg", "1b", "1/3", "2/3", 0.0986], ["Mg", "1b", "1/3", "2/3", 0.2962], ["Mg", "1b", "1/3", "2/3", 0.4938], ["Cd", "1b", "1/3", "2/3", 0.6932], ["Cd", "1b", "1/3", "2/3", 0.8968], ["Se", "1a", 0, 0, 0.1222], ["Se", "1a", 0, 0, 0.3198], ["Se", "1a", 0, 0, 0.5174], ["Se", "1a", 0, 0, 0.7212], ["Se", "1a", 0, 0, 0.9248], ["Se", "1b", "1/3", "2/3", 0.0234], ["Se", "1b", "1/3", "2/3", 0.221], ["Se", "1b", "1/3", "2/3", 0.4186], ["Se", "1b", "1/3", "2/3", 0.6158], ["Se", "1b", "1/3", "2/3", 0.8194]], "relaxed_in": "r²SCAN+rVV10", "starting_structure": "a calculated one from the Alexandria database"}, "ground_state": {"method": "r²SCAN+rVV10", "program": "our DFT code", "energy_above_hull_meV_per_atom": 17, "magnetic_order": "none"}, "notes_on_the_results": {"notes": ["Charges from +2 to −2 were calculated, in a supercell of 80 atoms whose images lie 8.5 Å apart. There, at one mean-value k-point, away from Γ, VASP relaxed 16 defect structures with PBEsol, and then, with r²SCAN+rVV10, the best at each charge that the defect held. A relaxation stops, often at its first step in the second functional, once it is predicted to gain under 4 meV more in the first or 8 meV in the second, and that gain is counted. One that runs out of steps may have up to 50 meV left. The size correction (after Kumagai and Oba) uses a static permittivity taken as 7.0 to 7.5 by axis. In our DFT code's perturbation theory with r²SCAN a polar vibration is too near zero in frequency to fix the permittivity, and that vibration is taken as real and very soft. Of three sites it is on the one that is lowest at a charge of +2, by 0.63 and 0.82 eV in PBEsol. Its other charges were started only there, and on another site its levels may differ. Of the ten sites that Se has, only three were calculated.", "Aligned by the mean electrostatic potential, HSE06's valence-band top lies 0.32 eV below r²SCAN+rVV10's, and its conduction-band bottom 0.15 eV above r²SCAN+rVV10's, whose gap is 2.15 eV with the supercell's settings. Unless it is said below, a deep level stays put while those edges move, so its depth changes by that edge's shift.", "The level (+2/0) takes more than one electron at once (negative U), and there the charge +1 lies 0.24 eV higher.", "At a charge of +2, one Mg atom nearby moves 1.5 Å away from the site, and then has 4 Se at 2.52 to 2.69 Å. At a charge of 0, its nearest Mg (at first 2.57 Å away) moves by under 0.05 Å on average, and its 3 nearest Cd (at first 2.62 Å away) move by 0.1 to 0.6 Å inwards. At a charge of −1, with one unpaired electron and 61% of the atoms' spin on two Cd and one Se, its nearest Mg (at first 2.57 Å away) moves about 0.45 Å inwards, and its 3 nearest Cd (at first 2.62 Å away) move about 0.6 Å inwards. At a charge of −2, one Cd atom nearby moves 1.0 Å towards the site, and then has 3 Se at 2.74 to 3.15 Å, 1 Mg at 2.82 Å and 1 Cd at 3.25 Å, while 2 other Cd atoms move 0.7 Å towards the site.", "These energies put the crystal 17 meV per atom above its competing phases of other formulas, which is within the functional's error, so it is taken as level with them, which narrows the chemical potentials' range or fixes them.", "At a charge of +1 the defect can capture a hole from the valence-band top, which frees 1.35 eV. The atoms then move, by 9.2 amu^½ Å in mass-weighted distance, and give 0.51 eV to phonons, so the emission peaks at 0.84 eV. By the forces that set off that motion, the phonons' mean energy is 11 meV, and so the Huang–Rhys factor is 47. That makes the band 0.18 eV wide at half its height in the cold, and 0.39 eV at 300 K. The two states' parabolas cross 0.34 eV up, which is the classical barrier to capture without light. Any error in HSE06's gap passes into these energies. This capture is at the level (+2/+1), 1.35 eV above the valence-band top and 1.27 eV below the conduction-band bottom. That isn't among the levels above, since the state at a charge of +1 misses being stable by 0.24 eV where it comes nearest. In that state, with one unpaired electron and 64% of the atoms' spin on three Cd and one Se, one Mg atom nearby moves 1.4 Å away from the site, and then has 4 Se at 2.52 to 2.81 Å. Stiff modes rule the phonons' mean energy, so the Huang–Rhys factor is a lower bound. In our tests in GaN, this method's emission peaks were 0.15 to 0.9 eV too low.", "That near the conduction-band bottom, and at so high a charge, (−1/−2) may not lie in the gap at all, given the error of the correction for the cell's size.", "With the Fermi level less than 0.35 eV above the valence-band top its energy is below zero, so it would form until it had pushed the Fermi level back.", "The level (−1/−2) lies inside r²SCAN's own conduction band, and would leave the gap if it moved with that edge to HSE06's. The charge −1 is stable by only 0.10 eV, which is within this method's error, so it may not be stable at all. Only the nearest neighbours are listed, so longer bonds may be left out. HSE06 often makes so wide a gap too narrow, by a few tenths of an eV or, in the widest, by over 2 eV, so levels may lie further from one edge or both than is given, and one just inside the true gap may be missed. The edges' error also passes into the formation energies of charged states, and of those with a shallow or localised carrier."]}, "run_times": {"this_property": ["Our DFT code, r²SCAN single point (20 atoms, 36 k-points): 20 s on 4 vCPUs (AMD EPYC).", "Our DFT code, r²SCAN single point (20 atoms, 144 k-points): 17 s on 16 vCPUs (AMD EPYC).", "Our DFT code, r²SCAN single point with band energies (20 atoms, 36 k-points, bands at 26 k-points): 16 s on 16 vCPUs (AMD EPYC).", "Our DFT code, r²SCAN single point with band energies, 2 runs (20 atoms): 25 s (36 k-points, bands at 6 k-points) and 30 s (49 k-points, bands at 4 k-points) on 4 vCPUs (AMD EPYC).", "Our DFT code, HSE06 single point (20 atoms, 36 k-points): 2.2 min on 16 vCPUs (AMD EPYC).", "Our DFT code, r²SCAN DFPT Γ-point phonons, permittivity and Born charges with their ground state (20 atoms, 49 k-points, further k-points of its own for the field's response): 6.4 min on 16 vCPUs (AMD EPYC).", "pydefect, finite-size charge corrections, 18 runs: 2 to 4 s each on 4 vCPUs, summing to 47 s.", "Its runs, timed or not, include those on the perfect crystal, and any on an element, but not those behind its hull of competing phases."]}}